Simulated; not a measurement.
{"formula": "WO(PO4)", "space_group": "Pna2_1", "property": "lattice thermal conductivity", "of": {"temperature_K": 300}, "method": {"name": "harmonic phonons by finite displacements in r²SCAN+U", "program": "Our DFT code for the forces and phonopy 4.13 for the interpolation, with our own scripts for the force constants and sums", "known_error": "In our tests of r²SCAN, 11 of 136 crystals with a measured structure had an imaginary mode, and in 7 crystals whose lowest mode was at 20i to 73i cm⁻¹, VASP's lay within 9 cm⁻¹ of it."}, "notes": ["Wavevectors q are in the reciprocal axes of the conventional cell.", "The values leave out spin–orbit coupling.", "The remaining notes are on the crystal's structure and ground state.", "A real form can lie above another if it is made at high pressure or temperature. DFT can also misrank two forms, as r²SCAN puts rutile above anatase, and hcp Co above bcc.", "The gap in r²SCAN+U may be too narrow, but a U on Mo or W can also open a gap in a crystal that is really a metal.", "The magnetic orders were compared without spin–orbit coupling, which is strong on W, and can change which is lowest.", "r²SCAN+U can choose the wrong magnetic order, or give one to a crystal that really has none.", "A U can give moments to a compound with one d electron that really has none, as it does the metal SrVO₃, and VO₂, whose ions really pair."], "structure": {"cell": {"a": 11.301, "b": 6.602, "c": 5.256}, "sites": [["W", "4a", 0.0614, 0.1677, 0], ["P", "4a", 0.1558, 0.47, 0.4925], ["O", "4a", 0.0073, 0.0212, 0.3052], ["O", "4a", 0.0868, 0.667, 0.5157], ["O", "4a", 0.119, 0.3219, 0.7007], ["O", "4a", 0.1328, 0.3709, 0.2321], ["O", "4a", 0.213, 0.0133, 1.0199]], "relaxed_in": "r²SCAN+U (U = 3 eV on W)", "starting_structure": "a measured one from the Crystallography Open Database"}, "values": {"conductivity_W_per_m_K": null}, "ground_state": {"method": "r²SCAN+U", "program": "our DFT code", "energy_above_hull_meV_per_atom": 6, "magnetic_order": "ferromagnetic"}, "notes_on_the_results": {"notes": ["No conductivity was calculated, since the Boltzmann equation needs every phonon to be real.", "There are imaginary modes at 1 of the 8 wavevectors that were calculated. The lowest calculated mode is 24i cm⁻¹ at q = (0, 1/2, 1/2). It has 78% of its kinetic energy on O and 22% on W. O moves furthest. So the crystal would probably distort at 0 K, unless zero-point motion prevents it. Heat can make such a structure stable, which harmonic phonons can't show. The interpolation between the waves goes down to 34i cm⁻¹, which may be its own error.", "The remaining notes are on the crystal's structure and ground state.", "The crystal lies 6 meV per atom above another structure of this formula, one from the Materials Project in space group P2_12_12_1."]}, "run_times": {"this_property": ["Our DFT code, r²SCAN+U single point, 190 runs (spin-polarised): from 54 s (28 atoms, 128 k-points) to 6.0 min (56 atoms, 64 k-points) on 16 vCPUs, summing to 8.1 h.", "Our DFT code, PBEsol+U single point, 2 runs (28 atoms, 24 k-points, spin-polarised): 31 to 34 s each on 4 vCPUs (AMD EPYC).", "Our DFT code, PBEsol+U single point (28 atoms, 108 k-points, spin-polarised): 28 s on 16 vCPUs (AMD EPYC).", "Our DFT code, PBEsol+U search for the lowest filling of the orbitals (28 atoms, 8 k-points, spin-polarised, light settings): 1.9 min on 4 vCPUs (AMD EPYC).", "Our DFT code, PBEsol+U relaxation (28 atoms, 24 k-points, spin-polarised, 6 steps): 23 s on 16 vCPUs (AMD EPYC).", "Our DFT code, PBEsol+U single point with band energies, 3 runs (28 atoms, 108 k-points, spin-polarised): from 32 s (bands at 18 k-points) to 53 s (bands at 64 k-points) on 16 vCPUs (AMD EPYC), summing to 2.1 min.", "Our DFT code, PBEsol+U DFPT permittivity and Born charges with their ground state (28 atoms, 40 k-points, 144-point k-mesh for the field's response in a reduced basis, spin-polarised): 5.9 min on 16 vCPUs (AMD EPYC).", "phonopy, phonon spectrum and thermal properties from given force constants (28 atoms): 8 s on 4 vCPUs (Intel Xeon).", "phonopy, phonon density of states from given force constants (28 atoms): 3 s on 4 vCPUs (Intel Xeon).", "Together these used 132 vCPU-hours."]}}